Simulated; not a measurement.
{"material": "amorphous SiO₂/largely crystalline HfO₂ with an oxide layer of 75% Ba and 25% Dy", "family": "dipole layers between amorphous silica and largely crystalline hafnia", "design": {"dopant": "Ba", "codopant": "Dy", "share": 25}, "added_cations_1e14_per_cm2": {"Ba": 5.44, "Dy": 1.81}, "method": "Learned potentials made this structure. NEP89 quenched the two films, and PET-MAD relaxed them, and then, with every mass set to 25 u, melted the middle of the stack at 5000 K, held it at 3200 K for 4.5 ps, cooled it to 1400 K in 9 ps and then to 100 K, and relaxed it. r²SCAN in our DFT code at 500 eV (PAW, Γ point, dipole correction) then relaxed it for up to 12 steps, towards 0.12 eV/Å. Atoms tagged 0 stayed where the potentials put them, and those tagged 2 moved as one body. The undoped stacks' and crystalline oxides' values were calculated beforehand in our DFT code, with the same PAW files. A threshold shift is the vacuum step of a blank, which is the same stack with a layer of HfO₂, less this stack's. The learned potential is poor for open 4f shells, so it melted Y in place of Dy, and only the DFT relaxation tells the two apart. There Dy is trivalent, with its 4f electrons held in the core, so their levels are left out of the gap.", "check_against_measurements": "This method missed its check: for six elements, differences between mean shifts were 0.32 V off, where 0.25 was allowed and predicting no change gives 0.44. That supports a large change's direction, and not its size. The other quantities are unchecked. No measured shift was compared for Ba. Measured with Dy alone, in other stacks: about −0.25 V from a 1 nm cap, of which an unknown share reached the interface (Van Elshocht et al., Journal of Vacuum Science and Technology B 27, 209, 2009).", "limits": "There is no silicon channel, gate metal or fixed charge, and the layer was put at the interface by hand. The potentials have no explicit long-range electrostatics. PET-MAD's energies favour large dipoles more than r²SCAN's do, so it probably exaggerates differences between layers. The slab's free faces can set its gap. The melt's height is fixed by an assumed volume for each oxide, which the added thickness mostly repeats.", "note": "This is one small glass. Its step scatters from glass to glass by 0.6 to 1.2 V, depending on the layer, so only the mean of many is a prediction. A state's shares are as our DFT code divides it among the atoms, and another division would give other shares.", "caution": "Some of these results are doubtful; see the notes after them.", "zero_of_the_shifts": "The blank only adds HfO₂ to HfO₂, which should shift nothing, yet its vacuum step lies 0.26 ± 0.05 V from that of the stack with no layer, for an unknown cause. So the zero of these shifts is unsure by about that much, and those from the blank were mostly more negative than the measured ones.", "threshold_shift_of_all_cells_V": {"mean": -1.202, "standard_error": 0.08, "cells": 128, "mean_from_the_stack_with_no_layer": -0.937}, "r2SCAN": {"vacuum_step_hafnia_less_silica_eV": -1.25, "slab_gap_eV": 4.141, "highest_filled_state_shares": {"Si": 0.04, "O": 0.95, "Hf": 0.01, "Dy": 0.0, "Ba": 0.0}, "lowest_empty_state_shares": {"Si": 0.0, "O": 0.42, "Hf": 0.57, "Dy": 0.0, "Ba": 0.0}, "threshold_shift_V": -0.892, "largest_force_left_eV_per_angstrom": 0.105, "dopants": {"Ba": {"effective_coordination_number": 5.34, "oxygen_bond_angstrom": 2.717, "share_of_its_oxygens_on_Si": 0.46, "share_of_its_oxygens_on_Hf": 0.68}, "Dy": {"effective_coordination_number": 4.95, "oxygen_bond_angstrom": 2.234, "share_of_its_oxygens_on_Si": 0.5, "share_of_its_oxygens_on_Hf": 0.6}}, "Si_O_Si_bridges": 41, "oxygens_on_one_Si": 15, "O_O_bonds": 0}, "structure_from_the_learned_potentials": {"cell_angstrom": [10.5, 10.5, 30.0], "elements": "Si Si O O O Si O Si Si O O Si O O Si O O O O O O Si O O Si Si Si Si O O O Si O O O O Si O Si O O O O O Si O O O Si O O Si O Si O O Si O O O Si O Si O O O O O Si O Si O Hf O Hf O O O O O O O O O Hf Hf Hf Hf O O O O O O O Hf Hf Hf O O O O O Hf Hf O O O O Hf O Hf O O O Hf O Hf Hf O Hf O O Hf O O O O Hf Hf Hf O Hf O O O O O Hf O Hf O O O O Dy O O Ba O Ba Ba O O O O Ba O Ba Ba Dy", "tags": "11010011101110000100101101000010011000100000001101111100010111110011101111111111112121212122211211222122222122221212212212121221212111212111122211111111111111111", "positions_angstrom": [[8.808, 5.536, 14.413], [4.919, 8.317, 10.309], [6.332, 1.3, 5.41], [0.731, 4.068, 11.513], [5.314, 8.679, 8.617], [4.929, 1.329, 6.264], [2.157, 5.547, 13.144], [7.465, 5.355, 9.954], [0.541, 1.288, 13.18], [9.841, 3.925, 7.137], [6.592, 5.062, 11.242], [6.773, 1.259, 12.229], [4.071, 3.293, 12.98], [1.359, 10.039, 5.657], [8.41, 9.022, 7.604], [3.289, 8.158, 5.837], [5.456, 6.79, 6.633], [8.847, 6.166, 10.344], [3.045, 9.826, 7.85], [9.927, 9.384, 7.175], [4.617, 6.695, 10.121], [8.284, 3.799, 7.599], [0.496, 1.478, 11.518], [1.547, 2.345, 13.88], [10.483, 0.13, 6.302], [9.31, 6.938, 11.662], [7.74, 1.018, 6.184], [6.879, 6.454, 7.328], [4.402, 2.863, 6.344], [0.426, 1.409, 7.172], [9.576, 1.376, 13.84], [3.821, 6.833, 6.616], [3.861, 0.31, 5.573], [4.871, 10.424, 17.812], [9.376, 4.014, 14.136], [8.003, 7.577, 6.999], [0.567, 2.962, 7.563], [3.082, 6.84, 8.094], [1.182, 2.746, 10.684], [7.867, 2.301, 7.171], [8.279, 9.181, 9.196], [9.19, 0.723, 5.431], [6.716, 6.516, 8.947], [3.444, 5.372, 5.99], [4.472, 10.071, 8.623], [1.948, 3.514, 6.989], [6.354, 0.166, 13.336], [2.795, 2.385, 10.802], [2.856, 9.693, 6.219], [8.616, 6.287, 12.959], [7.426, 2.535, 13.039], [3.548, 5.852, 9.29], [6.376, 8.674, 11.068], [8.565, 2.593, 14.241], [8.104, 3.951, 9.19], [0.556, 2.949, 9.181], [3.469, 4.04, 6.939], [1.088, 10.306, 13.558], [7.447, 10.14, 6.966], [5.502, 1.829, 11.366], [5.491, 0.877, 18.985], [3.625, 0.632, 12.728], [1.46, 5.506, 11.7], [0.451, 6.825, 11.702], [3.98, 4.497, 8.444], [5.157, 0.792, 7.797], [2.345, 5.606, 10.344], [4.001, 9.232, 14.834], [3.98, 2.029, 11.957], [7.414, 4.981, 6.903], [7.834, 9.367, 10.733], [8.991, 8.549, 11.578], [7.081, 5.663, 20.619], [0.331, 8.122, 18.053], [7.74, 2.247, 20.203], [1.674, 4.695, 16.132], [7.56, 6.901, 19.248], [2.712, 5.345, 20.446], [9.742, 6.432, 15.344], [1.555, 1.526, 18.203], [3.582, 8.206, 18.704], [9.64, 2.993, 21.0], [2.345, 9.594, 24.581], [7.856, 4.189, 19.586], [2.342, 2.91, 23.056], [2.2, 3.341, 17.477], [5.842, 8.159, 23.062], [0.592, 1.612, 20.04], [4.093, 6.755, 22.576], [5.198, 5.399, 20.176], [9.344, 9.59, 24.586], [7.592, 9.277, 22.769], [2.342, 1.534, 24.528], [9.219, 8.674, 20.826], [5.896, 2.98, 20.988], [4.095, 0.244, 24.153], [2.784, 4.075, 14.429], [0.491, 8.235, 19.962], [2.343, 6.784, 24.531], [0.593, 9.277, 22.766], [0.596, 6.756, 22.575], [1.333, 10.21, 19.906], [0.593, 4.027, 22.763], [5.843, 2.91, 23.056], [7.594, 0.243, 24.154], [2.341, 4.342, 24.582], [7.591, 6.757, 22.575], [3.842, 3.904, 18.347], [4.092, 1.506, 22.572], [7.593, 5.494, 24.155], [0.595, 1.505, 22.57], [9.343, 2.91, 23.056], [10.365, 6.26, 20.032], [5.844, 4.338, 24.585], [5.811, 7.95, 20.882], [4.093, 5.494, 24.157], [7.594, 1.506, 22.571], [5.052, 9.154, 13.185], [0.594, 5.493, 24.154], [9.344, 6.78, 24.529], [0.834, 4.734, 20.676], [4.093, 4.028, 22.768], [6.531, 2.039, 18.494], [9.343, 8.159, 23.06], [0.674, 3.792, 18.916], [4.096, 9.28, 22.764], [9.343, 1.53, 24.524], [9.255, 1.102, 19.363], [2.344, 8.16, 23.059], [3.94, 7.088, 20.348], [0.594, 0.244, 24.152], [3.276, 2.509, 15.926], [4.059, 3.544, 20.28], [2.268, 7.968, 20.988], [5.842, 9.588, 24.59], [2.085, 9.965, 16.647], [9.344, 4.34, 24.583], [2.157, 2.888, 20.929], [2.845, 10.201, 18.395], [7.602, 9.261, 17.984], [7.45, 8.902, 19.87], [5.844, 1.528, 24.523], [7.594, 4.028, 22.766], [5.84, 6.779, 24.531], [7.295, 5.271, 14.974], [5.851, 5.539, 13.26], [5.964, 7.587, 13.877], [3.967, 8.279, 11.754], [9.402, 0.192, 16.925], [4.057, 1.443, 19.546], [5.861, 3.439, 16.414], [9.398, 5.621, 17.756], [8.054, 2.27, 15.716], [4.146, 10.024, 10.184], [4.373, 5.115, 14.927], [7.767, 0.428, 11.188], [1.585, 7.452, 15.712], [6.473, 0.225, 20.144], [1.713, 9.443, 11.13], [5.68, 8.137, 16.548], [2.826, 0.573, 14.849]]}, "structure_after_r2SCAN": {"cell_angstrom": [10.5, 10.5, 30.0], "elements": "Si Si O O O Si O Si Si O O Si O O Si O O O O O O Si O O Si Si Si Si O O O Si O O O O Si O Si O O O O O Si O O O Si O O Si O Si O O Si O O O Si O Si O O O O O Si O Si O Hf O Hf O O O O O O O O O Hf Hf Hf Hf O O O O O O O Hf Hf Hf O O O O O Hf Hf O O O O Hf O Hf O O O Hf O Hf Hf O Hf O O Hf O O O O Hf Hf Hf O Hf O O O O O Hf O Hf O O O O Dy O O Ba O Ba Ba O O O O Ba O Ba Ba Dy", "tags": "11010011101110000100101101000010011000100000001101111100010111110011101111111111112121212122211211222122222122221212212212121221212111212111122211111111111111111", "positions_angstrom": [[8.807, 5.54, 14.302], [4.922, 8.311, 10.293], [6.332, 1.3, 5.41], [0.753, 4.046, 11.51], [5.314, 8.679, 8.617], [4.929, 1.329, 6.264], [2.193, 5.564, 13.085], [7.47, 5.352, 9.93], [0.523, 1.269, 13.113], [9.841, 3.925, 7.137], [6.595, 5.05, 11.206], [6.779, 1.271, 12.164], [4.081, 3.27, 12.882], [1.359, 10.039, 5.657], [8.41, 9.022, 7.604], [3.289, 8.158, 5.837], [5.456, 6.79, 6.633], [8.853, 6.183, 10.28], [3.045, 9.826, 7.85], [9.927, 9.384, 7.175], [4.624, 6.682, 10.115], [8.284, 3.799, 7.599], [0.483, 1.456, 11.46], [1.538, 2.318, 13.797], [10.483, 0.13, 6.302], [9.3, 6.942, 11.606], [7.74, 1.018, 6.184], [6.879, 6.454, 7.328], [4.402, 2.863, 6.344], [0.426, 1.409, 7.172], [9.56, 1.373, 13.771], [3.821, 6.833, 6.616], [3.861, 0.31, 5.573], [4.747, 10.214, 17.614], [9.379, 4.025, 14.015], [8.003, 7.577, 6.999], [0.567, 2.962, 7.563], [3.082, 6.84, 8.094], [1.187, 2.728, 10.663], [7.867, 2.301, 7.171], [8.279, 9.181, 9.196], [9.19, 0.723, 5.431], [6.716, 6.516, 8.947], [3.444, 5.372, 5.99], [4.472, 10.071, 8.623], [1.948, 3.514, 6.989], [6.362, 0.203, 13.299], [2.795, 2.354, 10.741], [2.856, 9.693, 6.219], [8.55, 6.282, 12.865], [7.433, 2.558, 12.942], [3.551, 5.851, 9.283], [6.381, 8.679, 11.056], [8.562, 2.612, 14.146], [8.104, 3.951, 9.19], [0.556, 2.949, 9.181], [3.469, 4.04, 6.939], [1.059, 10.283, 13.476], [7.447, 10.14, 6.966], [5.505, 1.798, 11.284], [5.376, 0.694, 18.751], [3.628, 0.606, 12.661], [1.458, 5.497, 11.667], [0.432, 6.8, 11.685], [3.98, 4.497, 8.444], [5.157, 0.792, 7.797], [2.325, 5.609, 10.306], [3.984, 9.175, 14.733], [3.987, 1.996, 11.88], [7.414, 4.981, 6.903], [7.838, 9.37, 10.725], [8.997, 8.552, 11.562], [6.98, 5.474, 20.356], [0.264, 7.934, 17.861], [7.631, 2.066, 19.935], [1.633, 4.581, 15.966], [7.406, 6.721, 18.977], [2.584, 5.173, 20.239], [9.768, 6.44, 15.188], [1.474, 1.375, 17.978], [3.447, 7.986, 18.433], [9.519, 2.847, 20.739], [2.226, 9.422, 24.326], [7.71, 4.01, 19.289], [2.224, 2.738, 22.8], [2.127, 3.199, 17.283], [5.723, 7.987, 22.806], [0.474, 1.443, 19.783], [3.974, 6.584, 22.32], [5.09, 5.222, 19.97], [9.225, 9.418, 24.331], [7.474, 9.106, 22.513], [2.223, 1.362, 24.273], [9.093, 8.508, 20.581], [5.798, 2.815, 20.74], [3.976, 0.073, 23.898], [2.815, 4.036, 14.319], [0.375, 8.054, 19.752], [2.224, 6.612, 24.276], [0.474, 9.105, 22.51], [0.477, 6.584, 22.319], [1.2, 10.043, 19.679], [0.474, 3.855, 22.508], [5.724, 2.739, 22.8], [7.475, 0.071, 23.899], [2.222, 4.17, 24.327], [7.472, 6.586, 22.32], [3.742, 3.798, 18.164], [3.973, 1.334, 22.316], [7.475, 5.322, 23.899], [0.477, 1.334, 22.315], [9.224, 2.738, 22.8], [10.189, 6.08, 19.838], [5.726, 4.167, 24.33], [5.674, 7.793, 20.622], [3.974, 5.322, 23.901], [7.476, 1.334, 22.316], [5.075, 9.168, 13.128], [0.475, 5.321, 23.898], [9.225, 6.609, 24.273], [0.704, 4.561, 20.438], [3.975, 3.856, 22.512], [6.432, 1.821, 18.233], [9.224, 7.988, 22.804], [0.573, 3.659, 18.664], [3.977, 9.108, 22.509], [9.224, 1.358, 24.269], [9.145, 0.934, 19.108], [2.225, 7.988, 22.803], [3.821, 6.901, 20.094], [0.475, 0.073, 23.896], [3.311, 2.448, 15.764], [3.946, 3.373, 20.076], [2.165, 7.807, 20.74], [5.724, 9.416, 24.334], [1.969, 9.828, 16.461], [9.225, 4.168, 24.328], [2.032, 2.712, 20.682], [2.728, 10.019, 18.203], [7.518, 9.096, 17.75], [7.332, 8.727, 19.622], [5.725, 1.356, 24.268], [7.475, 3.856, 22.51], [5.722, 6.607, 24.275], [7.313, 5.287, 14.92], [5.876, 5.572, 13.199], [6.02, 7.613, 13.807], [3.971, 8.259, 11.735], [9.285, 0.042, 16.645], [3.959, 1.302, 19.309], [5.836, 3.42, 16.323], [9.325, 5.454, 17.517], [8.06, 2.317, 15.628], [4.153, 10.023, 10.181], [4.374, 5.136, 14.846], [7.789, 0.434, 11.151], [1.642, 7.34, 15.582], [6.356, 0.046, 19.913], [1.731, 9.431, 11.095], [5.605, 7.894, 16.407], [2.793, 0.505, 14.769]]}, "notes_on_the_results": {"known_limit": "Where our DFT code holds a lanthanide's 4f shell in the core, it uses pslibrary's PAW files with an added f projector. That projector was set by agreement with VASP, so a repeat in VASP isn't wholly independent. "}, "run_times": ["melt and quench of 2 cells with the learned potential PET-MAD, 64 runs (161 atoms): 2,192 to 5,043 s each on 4 vCPUs (AMD EPYC, Intel Xeon).", "r²SCAN relaxation in our DFT code, 128 runs (161 atoms): 113 to 1,314 s each on 16 vCPUs (AMD EPYC, Intel Xeon).", "HSE06 single point in our DFT code, 4 runs (161 atoms): 537 to 1,134 s each on 16 vCPUs (AMD EPYC, Intel Xeon)."]}